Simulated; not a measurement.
{"formula": "CsPd2Bi2", "space_group": "C2/m", "property": "pair of antisites", "of": {"defect": "Bi and Pd on each other's sites", "charge": 0}, "method": {"name": "r²SCAN+rVV10 supercell, relaxed in a fixed cell", "program": "dft", "known_error": "It wasn't checked against measurement; in our tests larger cells changed it by up to 0.52 eV, and may change it by more where the two atoms aren't neighbours or leave their sites."}, "notes": ["Two nearby atoms of unlike elements, from among Bi, Cs and Pd, were exchanged in a supercell of 60 atoms that repeats every 13.1 Å, and all atoms were relaxed in the fixed cell.", "The values leave out spin–orbit coupling."], "values": {"energy_to_exchange_two_nearby_atoms_eV": 1.71}, "structure": {"cell": {"a": 6.389, "b": 7.339, "c": 6.997, "beta": 111.22}, "sites": [["Cs", "2a", 0, 0, 0], ["Pd", "4h", 0, 0.1979, 0.5], ["Bi", "4i", 0.3783, 0, 0.6692]], "relaxed_in": "r²SCAN+rVV10", "starting_structure": "a calculated one from the Alexandria database"}, "ground_state": {"method": "r²SCAN+rVV10", "program": "dft", "energy_above_hull_meV_per_atom": 18, "magnetic_order": "none"}, "notes_on_the_results": {"notes": ["The cheapest pair that stays exchanged is Bi–Pd (2.70 Å), whose exchange takes 1.71 eV.", "The mean distance to the atoms that were nearest to each site goes from 2.73 to 2.72 Å with Pd on Bi's site (1 Bi and 3 Pd, which end at 2.66 to 2.82 Å) and from 2.76 to 3.01 Å with Bi on Pd's site (2 Pd and 3 Bi, which end at 2.66 to 3.21 Å). Those atoms are each site's nearest before the swap, and needn't be so afterwards. The distances that shorten by 0.4 Å or more, to under 3.6 Å, are 1 Cs–Pd from 4.42 to 3.33 Å, 1 Bi–Pd from 3.27 to 2.74 Å, 1 Bi–Pd from 3.28 to 2.88 Å and 1 Bi–Pd from 4.35 to 3.45 Å. In all, 1 Pd and 1 Bi move by 0.7 to 1.2 Å.", "A learned potential (PET-OMat) gave DFT its first guesses, and found no other low minimum by pushing the atoms around this pair, leaving aside any in which it goes back. Also relaxed: Bi–Cs (3.81 Å), 0.02 eV higher; Bi–Pd (2.75 Å), 0.22 eV higher; Bi–Cs (3.90 Å) from its first guess, 0.26 eV higher; Bi–Cs (3.90 Å) from a pushed guess, 0.34 eV higher; Bi–Cs (4.26 Å) from its first guess, 0.36 eV higher; Bi–Cs (4.26 Å) from a pushed guess, 0.46 eV higher; Cs–Pd (4.39 Å), 1.69 eV higher. Part of that comparison is only on the relaxation's coarser k-points. Cs–Pd (3.79 Å) doesn't count, since on relaxing one of the two atoms goes back to its own site. But the exchange of Cs–Pd (3.79 Å) then leaves another defect, with an atom of Pd 2.5 Å from the nearest Pd site. That takes only about 1.3 eV, on the relaxation's k-points and with no further check, so the crystal may disorder more easily than its swap suggests. Cs–Pd (4.39 Å), which is much dearer, fails a check, so its own energy is unsure. Of the 27 atoms over 5.4 Å away, it moves 1 by more than the 0.5 Å that is allowed. The largest such move is Bi's 0.69 Å, so the supercell may be too small for it, or the crystal unstable."]}, "run_times": {"this_property": ["The learned potential PET-OMat, relaxations of a supercell with an antisite pair, 2 runs (60 atoms): 78 s (1 defect position) and 2.0 min (6 defect positions) on 16 vCPUs (AMD EPYC).", "r²SCAN+rVV10 relaxation in a fixed cell, 13 runs (60 atoms, 2×2×2 k-mesh): from 58 s (7 steps) to 6.8 min (25 steps) on 16 vCPUs, summing to 32 min.", "r²SCAN+rVV10 single point, 28 runs: from 10 s (5 atoms, 960 k-points) to 9.6 min (60 atoms, 80 k-points) on 16 vCPUs, summing to 67 min.", "r²SCAN+rVV10 single point (5 atoms, 96 k-points): 15 s on 4 vCPUs (Intel Xeon).", "Together these used 27 vCPU-hours.", "Its runs, timed or not, include those on the perfect crystal."]}}